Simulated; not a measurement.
{"formula": "CsGdS2", "space_group": "P6_3/mmc", "property": "Mössbauer parameters", "of": {"nucleus": "155Gd"}, "method": {"name": "r²SCAN+rVV10", "program": "dft", "known_error": "In our tests its isomer shifts missed 17 measured ones by 0.02 mm/s on average, of a range of 0.7."}, "notes": ["The parameters are for atoms at rest. Velocities are for the γ ray of 86.5 keV. The coupling is eQVzz, for the ground level's tabulated quadrupole moment Q of +1270 mb (Stone, IAEA, INDC(NDS)-0833, 2021).", "The isomer shift is against a source in SmPd₃, from the density at the nucleus by a straight line that is fitted to the measured shifts of 17 sites. Thirteen of those sites are in closely related silicides, and none is in an oxide. In our tests on three metals, Vzz was 0.4 to 1.6 times the measured one.", "Spin–orbit coupling is left out, which can move the gradients at and beside Gd. In our tests it moved some heavy elements' by next to nothing, and Bi's in Bi₂Se₃ by over half.", "The gradients are those of the magnetic state, whose order, uneven filling of the orbitals or slight distortion can give a site a gradient or an asymmetry that the structure's symmetry forbids.", "The remaining notes are on the crystal's structure and ground state.", "The gap in r²SCAN+rVV10 is typically 20 to 30% too narrow, by our tests.", "r²SCAN+rVV10 can choose the wrong magnetic order, or give one to a crystal that really has none."], "structure": {"cell": {"a": 4.104, "c": 16.028}, "sites": [["Cs", "2c", "1/3", "2/3", 0.25], ["Gd", "2a", 0, 0, 0], ["S", "4f", "1/3", "2/3", 0.5924]], "relaxed_in": "r²SCAN+rVV10", "starting_structure": "a measured one from the Crystallography Open Database"}, "values": {"sites": {"Gd": {"isomer_shift_mm_per_s": 0.51, "quadrupole_coupling_mm_per_s": 2.4, "Vzz_1e21_V_per_m2": 5.45, "asymmetry": 0.01, "Vzz_axis": "along c"}}}, "ground_state": {"method": "r²SCAN+rVV10", "program": "dft", "energy_above_hull_meV_per_atom": 0, "magnetic_order": "antiferromagnetic"}, "notes_on_the_results": {"notes": ["No hyperfine field is given, since in our tests at Eu and Gd its contact part was 3 to 8 times the whole measured field."]}, "run_times": {"this_property": ["r²SCAN+rVV10 single point with electric field gradients (16 atoms, 150 k-points, spin-polarised): 33 s on 16 vCPUs (AMD EPYC)."]}}